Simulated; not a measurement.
{"formula": "BaCoSbO5", "space_group": "C2/c", "property": "electric field gradients and quadrupole couplings", "method": {"name": "r²SCAN+U (U = 2.3 eV on Co)", "program": "dft", "known_error": "In our tests on 74 crystals, none a known magnet or with a U, 83 quadrupole couplings lay typically 10% from the measured ones, but small ones can be far off, and in four salts with nearly degenerate d orbitals Fe's Mössbauer splittings were mostly 1.6 to 3 times too large."}, "notes": ["The gradients are for atoms at rest. Vzz is the tensor's principal value of largest size. A coupling is the size of eQVzz/h, for the isotope's tabulated quadrupole moment Q (Stone, IAEA, INDC(NDS)-0833, 2021). A site's number counts its element's sites in the structure's order.", "Spin–orbit coupling is left out, which can move the gradients at and beside Sb. In our tests it moved some heavy elements' by next to nothing, and Bi's in Bi₂Se₃ by over half.", "The gradients are those of the magnetic state, whose order, uneven filling of the orbitals or slight distortion can give a site a gradient or an asymmetry that the structure's symmetry forbids. Where it makes a site's atoms differ, the largest is given. An NQR line leaves out the hyperfine field of that order, which would split it.", "The remaining notes are on the crystal's structure and ground state.", "In our tests on oxides, the gap in r²SCAN with a U missed measured ones by 0.5 eV on average, and was about as often too wide as too narrow.", "r²SCAN+U can choose the wrong magnetic order, or give one to a crystal that really has none."], "caution": "The crystal's structure or ground state is in some doubt; see the notes after the results.", "values": {"sites": {"Ba": {"Vzz_1e21_V_per_m2": 19.6, "asymmetry": 0.03, "isotope": "137Ba", "quadrupole_coupling_size_MHz": 112, "highest_NQR_line_MHz": 55.8}, "Co": {"Vzz_1e21_V_per_m2": -15.0, "asymmetry": 0.59, "isotope": "59Co", "quadrupole_coupling_size_MHz": 153, "highest_NQR_line_MHz": 31.5}, "Sb": {"Vzz_1e21_V_per_m2": 7.0, "asymmetry": 0.45, "Vzz_axis": "at 79° to its shortest bond (to O)", "isotope": "121Sb", "quadrupole_coupling_size_MHz": 91.9, "highest_NQR_line_MHz": 26.6}, "O1": {"Vzz_1e21_V_per_m2": 12.3, "asymmetry": 0.31, "isotope": "17O", "quadrupole_coupling_size_MHz": 7.63, "highest_NQR_line_MHz": 2.25}, "O2": {"Vzz_1e21_V_per_m2": 9.37, "asymmetry": 0.24, "isotope": "17O", "quadrupole_coupling_size_MHz": 5.8, "highest_NQR_line_MHz": 1.72}, "O3": {"Vzz_1e21_V_per_m2": 9.34, "asymmetry": 0.07, "isotope": "17O", "quadrupole_coupling_size_MHz": 5.78, "highest_NQR_line_MHz": 1.73}}}, "structure": {"cell": {"a": 6.879, "b": 9.625, "c": 7.419, "beta": 111.55}, "sites": [["Ba", "4e", 0, 0.3358, 0.25], ["Co", "4e", 0, 0.6866, 0.25], ["Sb", "4a", 0, 0, 0], ["O", "4e", 0, 0.0643, 0.25], ["O", "8f", 0.088, 0.1909, 0.5964], ["O", "8f", 0.1975, 0.4331, 0.9192]], "relaxed_in": "r²SCAN+U (U = 2.3 eV on Co)", "starting_structure": "a calculated one from the Alexandria database"}, "ground_state": {"method": "r²SCAN+U", "program": "dft", "energy_above_hull_meV_per_atom": 75, "magnetic_order": "antiferromagnetic"}, "notes_on_the_results": {"notes": ["By Löwdin's projections, Sb's p orbital along the axis of Vzz holds 0.58 electrons, and the two across it 0.58 each on average. These counts move charge from anions to cations, so they compare only between sites with like neighbours, and to about 0.03 electron. In our tests an imbalance of under 0.2 electron followed the gradient poorly.", "The remaining notes are on the crystal's structure and ground state.", "The electrons with a U may settle in several states, and this is the lowest that a search found in this cell."]}, "run_times": {"this_property": ["r²SCAN+U single point with electric field gradients (32 atoms, 90 k-points, spin-polarised): 65 s on 16 vCPUs (AMD EPYC).", "r²SCAN+U single point (32 atoms, 90 k-points, spin-polarised): 62 s on 16 vCPUs (AMD EPYC).", "Together these used 34 vCPU-minutes."]}}